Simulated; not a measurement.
{"formula": "Ho4Ni10Ga21", "space_group": "C2/m", "property": "relaxed structure and formation energy", "method": {"name": "r²SCAN", "program": "our DFT code", "known_error": "On compounds of trivalent lanthanides with 4f in the core in our tests, it missed measured volumes by 1.5% and five formation enthalpies by 0.1 eV per atom on average. Its competing phases and elements may have used any of our builds. Put on one zero, their energies agreed within 0.13 meV per atom in nine of ten, but about one magnetic run in fifty ended in another state."}, "notes": ["A learned potential took the relaxation's first steps, and DFT finished it. No distortion of lower symmetry was looked for, except any that an order of spins or orbitals brings, so the crystal may be unstable against one.", "The hull is built from a list of measured and predicted phases of these elements, in the same method. Most of those were relaxed by a learned potential and then loosely by DFT, which in a few left the potential's cell as it was.", "The states at the Fermi level are averaged over about 0.1 eV.", "A label such as Ho1 counts that element's sites, in the structure's order.", "Our list of phases has no other structure of this formula, so none was compared.", "Ho is calculated as trivalent, with its 4f electrons held in the core, so their moment and levels are left out. Its PAW file is pslibrary's, regenerated with an added f projector that was set by agreement with VASP.", "Holding 4f in the core leaves false steps in formation energy from one lanthanide to the next. The energy above the hull mostly cancels these steps. A frozen 4f shell overstates the lanthanides' contraction."], "values": {"formation_energy_eV_per_atom": -0.538, "energy_above_hull_meV_per_atom": 6, "band_gap_eV": 0.0, "states_at_fermi_level_per_eV_per_atom": 0.28, "unenhanced_sommerfeld_coefficient_mJ_per_K2_per_mol_of_atoms": 0.66, "density_g_per_cm3": 8.59, "volume_Å3_per_atom": 14.98, "magnetic_order_without_4f_moments": "none", "dimensions_of_bonding": 3, "is_polar": false, "nearest_neighbours_Å": {"Ni–Ga": 2.34, "Ho–Ga": 2.85}, "neighbours": {"Ho1 and Ho2": "11 Ga at 2.85 to 3.40 Å and 4 Ni at 2.97 to 3.14 Å", "Ni1 and Ni2": "7 Ga at 2.36 to 2.56 Å, 1 Ni at 2.72 Å and 2 Ho at 2.97 to 3.07 Å", "Ni3": "7 Ga at 2.34 to 2.56 Å and 2 Ho at 3.09 Å", "Ni4": "8 Ga at 2.43 to 2.69 Å and 2 Ho at 3.14 Å", "Ni5": "9 Ga at 2.45 to 2.57 Å and 1 Ni at 2.79 Å", "Ga1": "4 Ni at 2.45 Å and 8 Ga (2 at 2.58, 2 at 2.62 and 4 at 2.89 Å)", "Ga2 and Ga4": "3 Ni at 2.44 to 2.57 Å, 7 Ga at 2.58 to 3.10 Å and 2 Ho at 2.85 Å", "Ga3": "4 Ni (1 at 2.36, 2 at 2.43 and 1 at 2.44 Å), 5 Ga (2 at 2.72, 1 at 2.74 and 2 at 2.85 Å) and 1 Ho at 2.96 Å", "Ga5 and Ga8": "4 Ni at 2.47 to 2.63 Å, 5 Ga at 2.74 to 2.90 Å and 3 Ho at 2.97 to 3.15 Å", "Ga6 and Ga7": "3 Ni at 2.44 to 2.50 Å, 6 Ga at 2.65 to 3.16 Å and 3 Ho at 2.92 to 3.04 Å", "Ga9": "3 Ni (1 at 2.34, 1 at 2.48 and 1 at 2.51 Å), 10 Ga at 2.89 to 3.16 Å and 2 Ho at 3.39 and 3.40 Å", "Ga10": "5 Ni (1 at 2.51, 2 at 2.54 and 2 at 2.56 Å), 6 Ga at 2.79 to 2.96 Å and 2 Ho at 3.14 and 3.18 Å", "Ga11": "4 Ni (1 at 2.50, 2 at 2.51 and 1 at 2.69 Å), 6 Ga at 2.64 to 2.88 Å and 1 Ho at 3.05 Å"}, "lowest_mixture_of_other_formulas": [{"formula": "Ni2Ga3", "space_group": "P-3m1", "share_of_atoms": 0.619, "formation_energy_eV_per_atom": -0.426, "structure_is_from": "the Materials Project"}, {"formula": "HoGa2", "space_group": "P6/mmm", "share_of_atoms": 0.229, "formation_energy_eV_per_atom": -0.751, "structure_is_from": "the Materials Project"}, {"formula": "HoNiGa2", "space_group": "Cmcm", "share_of_atoms": 0.152, "formation_energy_eV_per_atom": -0.709, "structure_is_from": "the Materials Project"}], "energy_above_that_mixture_meV_per_atom": 6}, "measured": ["Measured: volume 15.07 Å³/atom (diffraction)."], "structure": {"cell": {"a": 20.704, "b": 4.036, "c": 15.295, "beta": 124.9}, "sites": [["Ho", "4i", 0.2707, 0, 0.6767], ["Ho", "4i", 0.3804, 0, 0.1674], ["Ni", "4i", 0.0017, 0, 0.6849], ["Ni", "4i", 0.1528, 0, 0.3888], ["Ni", "4i", 0.2505, 0, 0.8854], ["Ni", "4i", 0.3679, 0, 0.3966], ["Ni", "4i", 0.4758, 0, 0.8942], ["Ga", "2a", 0, 0, 0], ["Ga", "4i", 0.0395, 0, 0.8678], ["Ga", "4i", 0.1019, 0, 0.4982], ["Ga", "4i", 0.1138, 0, 0.2039], ["Ga", "4i", 0.1262, 0, 0.6941], ["Ga", "4i", 0.2029, 0, 0.0033], ["Ga", "4i", 0.2529, 0, 0.2064], ["Ga", "4i", 0.2992, 0, 0.4972], ["Ga", "4i", 0.3831, 0, 0.9477], ["Ga", "4i", 0.4352, 0, 0.705], ["Ga", "4i", 0.4941, 0, 0.4095]], "relaxed_in": "r²SCAN", "before_relaxation": {"source": "a calculated one from the Materials Project", "space_group": "C2/m", "cell": {"a": 20.911, "b": 4.068, "c": 15.434, "beta": 124.87}, "sites": [["Ho", "4i", 0.2676, 0, 0.6774], ["Ho", "4i", 0.382, 0, 0.167], ["Ni", "4i", 0.0005, 0, 0.6876], ["Ni", "4i", 0.1549, 0, 0.3892], ["Ni", "4i", 0.2502, 0, 0.8864], ["Ni", "4i", 0.3695, 0, 0.3966], ["Ni", "4i", 0.4753, 0, 0.8934], ["Ga", "2a", 0, 0, 0], ["Ga", "4i", 0.0403, 0, 0.8708], ["Ga", "4i", 0.1014, 0, 0.4964], ["Ga", "4i", 0.1158, 0, 0.2044], ["Ga", "4i", 0.1233, 0, 0.6941], ["Ga", "4i", 0.2028, 0, 0.0018], ["Ga", "4i", 0.2543, 0, 0.2053], ["Ga", "4i", 0.2977, 0, 0.4961], ["Ga", "4i", 0.3832, 0, 0.9477], ["Ga", "4i", 0.4326, 0, 0.7045], ["Ga", "4i", 0.4949, 0, 0.4089]]}}, "notes_on_the_results": {"notes": ["The formation energy is relative to hcp Ho (taken without spin, though weak 5d moments would lower that metal by about 20 meV per atom in r²SCAN with 4f frozen), ferromagnetic fcc Ni and α-Ga.", "The relaxed crystal is itself among the listed phases, one from the Materials Project, and the Materials Project or the COD lists a sample in its space group.", "No lower state came from starting with parallel spins."]}, "run_times": {"relaxation_and_ground_state": ["The learned potential PET-OMat, first guess at the structure, which DFT may not use (35 atoms): 9 s on 4 vCPUs (AMD EPYC).", "Our DFT code, r²SCAN single point, 5 runs (35 atoms): from 12 s (81 k-points, light settings) to 42 s (81 k-points, spin-polarised, light settings) on 16 vCPUs, summing to 2.2 min.", "Our DFT code, r²SCAN relaxation, 2 runs (35 atoms): 45 s (225 k-points, 4 steps) and 65 s (81 k-points, 5 steps) on 16 vCPUs.", "Our DFT code, r²SCAN single point with band energies (35 atoms, 96 k-points, bands at 131 k-points): 88 s on 16 vCPUs (AMD EPYC).", "Together these used 89 vCPU-minutes."]}}